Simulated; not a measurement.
{"formula": "ZrMo2O8", "space_group": "Pmn2_1", "property": "core-level shift in X-ray photoemission", "of": {"line": "Zr 3d", "reference": "zirconium, in space group 194"}, "method": {"name": "r²SCAN without spin–orbit coupling, with a core electron taken out of one atom in a supercell of 44 atoms, and the valence electrons relaxed (ΔSCF). Our own script subtracts the reference crystal's result", "program": "VASP 6.6.1, with our DFT code and pydefect 0.10.1 for a charged supercell's images", "known_error": "In our tests on 16 lines of oxides with a gap, 11 shifts were 0.4 to 1.5 eV above the measured ones, by 1.1 on average, and the others, which were Ti's and those of the narrow-gap Bi₂O₂Se, were up to 0.8 below them."}, "notes": ["The hole leaves the supercell charged. The screening part includes a correction of +0.64 eV for its periodic images, with the electrons' permittivity of 3.3 to 3.6 that our DFT code gives in r²SCAN.", "Counted from the valence band's top, as the known error's measurements of such crystals are too, a shift tells as much of that top as of the atom's charge. Counted from the Fermi level, as most spectra are, the line would lie higher by up to that top's real distance from the conduction band. The top is r²SCAN's, whose error differs between kinds of state, so a small shift between two crystals with unlike tops may be the functional's.", "A positive shift is a higher binding energy than the reference's. The initial-state part is from the level's depth in the ground state, and the screening part is positive where the hole is screened less well than in the reference. Satellites, vibrations and surfaces are left out.", "The level's depth is from the crystal's own cell, and the screening part from two runs of the supercell with the same settings, with the hole and without. There the hole's atom is a species of its own, and the others may have softer PAW files.", "The reference was calculated at its measured structure.", "The remaining notes are on the crystal's structure and ground state.", "A real form can lie above another if it is made at high pressure or temperature. DFT can also misrank two forms, as r²SCAN puts rutile above anatase, and hcp Co above bcc.", "In a wide-gap oxide of Ti, V, Nb, Ta, Mo or W, the gap in r²SCAN is typically 0 to 15% below the measured edge of absorption, by our tests."], "caution": "The crystal's structure or ground state is in some doubt; see the notes after the results.", "values": {"binding_energy_from_the_valence_band_top_eV": 179.61, "binding_energy_shift_eV": 0.81, "initial_state_part_eV": -1.47, "screening_part_eV": 2.28, "counted_from": "the valence band's top", "reference_counted_from": "the Fermi level"}, "structure": {"cell": {"a": 5.908, "b": 7.342, "c": 9.194}, "sites": [["Zr", "2a", 0, 0.2389, 0], ["Mo", "2a", 0, 0.078, 0.4012], ["Mo", "2a", 0, 0.5459, 0.676], ["O", "2a", 0, 0.1268, 0.2119], ["O", "2a", 0, 0.2756, 0.4991], ["O", "2a", 0, 0.3494, 0.7951], ["O", "2a", 0, 0.7238, 0.7929], ["O", "4b", 0.2433, 0.9453, 0.447], ["O", "4b", 0.2455, 0.4196, 0.0725]], "relaxed_in": "r²SCAN", "starting_structure": "a calculated one from the Materials Project"}, "ground_state": {"method": "r²SCAN", "program": "our DFT code", "energy_above_hull_meV_per_atom": 8, "magnetic_order": "none"}, "notes_on_the_results": {"notes": ["The remaining notes are on the crystal's structure and ground state.", "The crystal lies 8 meV per atom above another structure of this formula, a measured one (COD 1540280) in space group C2/c."]}, "run_times": {"this_property": ["Our DFT code, r²SCAN DFPT permittivity and Born charges with their ground state (22 atoms, 24 k-points, further k-points of its own for the field's response): 10 s on 16 vCPUs (AMD EPYC).", "pydefect, image-charge correction: 1 s on 4 vCPUs (AMD EPYC).", "Its runs, timed or not, include those on its reference."]}}